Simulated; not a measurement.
{"formula": "MgSc2I6", "space_group": "C2/m", "property": "effective masses", "method": {"name": "r²SCAN+rVV10 without spin–orbit coupling or phonons, as the bare bands' conductivity masses, averaged over each edge's carriers at 300 K", "program": "The DFT code and BoltzTraP2 26.3.1", "known_error": "We have no test on magnets, whose masses depend strongly on the functional."}, "notes": ["A carrier's mass is the harmonic mean over directions.", "The distance to the next band is the least at one k-point, among the states within 0.1 eV of the edge.", "Spin–orbit coupling on its heavy atoms can change the masses markedly.", "The moments are held in their order, which a real crystal may have lost at 300 K. Another order, even of nearly the same energy, can halve or double a heavy mass.", "Values are capped at 50 mₑ. A heavier mass is only rough, and the interpolation's noise can make it far too light.", "The remaining notes are on the crystal's structure and ground state.", "Without a U, the gap in r²SCAN+rVV10 of a compound with moments on an open d shell can be several times too narrow.", "r²SCAN+rVV10 can choose the wrong magnetic order, or give one to a crystal that really has none."], "caution": "Some of these results are doubtful; see the notes after them.", "structure": {"cell": {"a": 15.735, "b": 4.062, "c": 10.043, "beta": 108.92}, "sites": [["Mg", "2a", 0, 0, 0], ["Sc", "4i", 0.315, 0, 0.6362], ["I", "4i", 0.0381, 0, 0.3053], ["I", "4i", 0.3174, 0, 0.3482], ["I", "4i", 0.3631, 0, 0.9612]], "relaxed_in": "r²SCAN+rVV10", "starting_structure": "a calculated one from the Alexandria database"}, "values": {"electron_mass_mₑ": 1.8, "electron_masses_by_direction_mₑ": {"along b": 0.61, "along a": "over 50", "normal to the ab plane": "over 50"}, "electron_mass_within_layers_mₑ": 1.2, "electron_density_of_states_mass_mₑ": 6.1, "effective_density_of_conduction_states_at_300_K_per_cm3": 3.8e+20, "distance_to_the_next_conduction_band_of_its_spin_eV": 0.18, "hole_mass_mₑ": 2.6, "hole_masses_by_direction_mₑ": {"along a": 1.7, "along b": 1.8, "normal to the ab plane": "over 50"}, "hole_mass_within_layers_mₑ": 3.0, "hole_density_of_states_mass_mₑ": 2.5, "effective_density_of_valence_states_at_300_K_per_cm3": 1e+20, "distance_to_the_next_valence_band_of_its_spin_eV": 0.01}, "ground_state": {"method": "r²SCAN+rVV10", "program": "dft", "energy_above_hull_meV_per_atom": 1, "magnetic_order": "antiferromagnetic", "kind_of_order_is_decided_in_this_method": false}, "notes_on_the_results": {"notes": ["Electrons: 0.61 mₑ along b, 66 along a and 19000 normal to the ab plane, with a harmonic mean of 1.82. Within the layers the mass runs from 0.61 mₑ along b to 340 at 26° from the normal to the ab plane, with a harmonic mean of 1.22, or 1.21 with the heavier counted as 50. Their density-of-states mass, with all bands and valleys, is 6.08 mₑ. At the edge's own wavevector, the next band of its spin lies 0.40 eV higher. Among the states within 0.1 eV of the edge, that vertical distance falls to about 0.18 eV.", "Holes: 1.70 mₑ along a, 1.82 along b and 420 normal to the ab plane, with a harmonic mean of 2.63. Within the layers the mass runs from 1.82 mₑ along b to 8.70 at 26° from the normal to the ab plane, with a harmonic mean of 3.00. Their density-of-states mass, with all bands and valleys, is 2.55 mₑ. At the edge's own wavevector, the next band of its spin lies 0.26 eV lower. Among the states within 0.1 eV of the edge, that vertical distance falls to about 0.01 eV.", "HSE06 puts a band edge in another valley, so the masses may differ from these.", "The gap of these bands, 0.17 eV, is well under HSE06's, 0.44, so their edges may be other states than the real ones, or have other shapes.", "The magnetic cell is twice as large as the crystal's primitive cell. That folds the bands, so the next band can be the same one, brought from another wavevector.", "The remaining notes are on the crystal's structure and ground state.", "The magnetic order is undecided, since the lowest states are too close to rank with confidence.", "The ground state's band edges weren't searched for again with spin–orbit coupling, so its gap with that may be too wide."]}, "run_times": {"this_property": ["r²SCAN+rVV10 single point with band energies, 7 runs (18 atoms, 80 k-points, spin-polarised): from 18 s (bands at 1 k-point) to 2.0 min (bands at 320 k-points) on 16 vCPUs (AMD EPYC), summing to 9.0 min.", "BoltzTraP2, band interpolation and Boltzmann transport (18 atoms, 8 bands, 705 irreducible k-points): 28 s on 4 vCPUs (AMD EPYC).", "Together these used 2.4 vCPU-hours."]}}